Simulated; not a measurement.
{"formula": "Ag3BS4", "space_group": "Pmn2_1", "property": "electric field gradients and quadrupole couplings", "method": {"name": "r²SCAN", "program": "dft", "known_error": "In our tests on 74 crystals, 83 quadrupole couplings of various elements lay typically 10% from the measured ones, and within 25% four times in five, though small ones can be far off."}, "notes": ["The gradients are for atoms at rest. Vzz is the tensor's principal value of largest size. A coupling is the size of eQVzz/h, for the isotope's tabulated quadrupole moment Q (Stone, IAEA, INDC(NDS)-0833, 2021). A site's number counts its element's sites in the structure's order."], "caution": "Some of these results are doubtful; see the notes after them.", "structure": {"cell": {"a": 7.259, "b": 6.375, "c": 6.624}, "sites": [["Ag", "2a", 0, 0.0987, 0], ["Ag", "4b", 0.2292, 0.6881, 0.0064], ["B", "2a", 0, 0.8204, 0.4665], ["S", "2a", 0, 0.1046, 0.3738], ["S", "2a", 0, 0.8059, 0.7534], ["S", "4b", 0.2214, 0.684, 0.3771]], "relaxed_in": "r²SCAN", "starting_structure": "a calculated one from the Alexandria database"}, "values": {"sites": {"Ag1": {"Vzz_1e21_V_per_m2": -3.87, "asymmetry": 0.69}, "Ag2": {"Vzz_1e21_V_per_m2": -4.34, "asymmetry": 0.91}, "B": {"Vzz_1e21_V_per_m2": 0.2, "asymmetry": 0.06, "Vzz_axis": "towards a neighbouring S", "isotope": "11B", "quadrupole_coupling_size_MHz": 0.192, "highest_NQR_line_MHz": 0.096}, "S1": {"Vzz_1e21_V_per_m2": 4.78, "asymmetry": 0.55, "isotope": "33S", "quadrupole_coupling_size_MHz": 8.02, "highest_NQR_line_MHz": 4.21}, "S2": {"Vzz_1e21_V_per_m2": 6.15, "asymmetry": 0.48, "isotope": "33S", "quadrupole_coupling_size_MHz": 10.3, "highest_NQR_line_MHz": 5.36}, "S3": {"Vzz_1e21_V_per_m2": 6.02, "asymmetry": 0.4, "isotope": "33S", "quadrupole_coupling_size_MHz": 10.1, "highest_NQR_line_MHz": 5.19}}}, "ground_state": {"method": "r²SCAN", "program": "dft", "energy_above_hull_meV_per_atom": 96, "magnetic_order": "none"}, "notes_on_the_results": {"notes": ["Among the atoms of B, Vzz lies along 2 different directions.", "By Löwdin's projections, B's p orbital along the axis of Vzz holds 0.76 electrons, and the two across it 0.79 each on average. These counts move charge from anions to cations, so they compare only between sites with like neighbours, and to about 0.03 electron. In our tests an imbalance of under 0.2 electron followed the gradient poorly.", "At Ag1, Ag2, S1, S2 and S3, a coarser mesh of k-points may change the gradient by up to a quarter, or by 0.04 × 10²¹ V/m² where it is small.", "Where the asymmetry is near 1, Vzz's sign and axis say little."]}, "run_times": {"this_property": ["r²SCAN single point with electric field gradients, 2 runs (16 atoms): 21 s (300 k-points) and 30 s (588 k-points) on 16 vCPUs (AMD EPYC).", "r²SCAN single point (16 atoms, 300 k-points): 27 s on 16 vCPUs (AMD EPYC).", "Together these used 21 vCPU-minutes."]}}